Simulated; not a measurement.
{"material": "amorphous SiO₂/largely crystalline HfO₂ with an oxide layer of Tm, at 3.6×10¹⁴ cations/cm²", "family": "thinner and thicker dipole layers between amorphous silica and largely crystalline hafnia", "design": {"dopant": "Tm", "codopant": null, "share": 50, "cations": 4}, "added_cations_1e14_per_cm2": {"Tm": 3.63}, "method": "Learned potentials made this structure. NEP89 quenched the two films, and PET-MAD relaxed them, and then, with every mass set to 25 u, melted the middle of the stack at 5000 K, held it at 3200 K for 4.5 ps, cooled it to 1400 K in 9 ps and then to 100 K, and relaxed it. r²SCAN in our DFT code at 500 eV (PAW, Γ point, dipole correction) then relaxed it for up to 12 steps, towards 0.12 eV/Å. Atoms tagged 0 stayed where the potentials put them, and those tagged 2 moved as one body. The undoped stacks' and crystalline oxides' values were calculated beforehand in our DFT code, with the same PAW files. A threshold shift is the vacuum step of a blank, which is the same stack with a layer of HfO₂, less this stack's. The learned potential is poor for open 4f shells, so it melted Lu in place of Tm, and only the DFT relaxation tells the two apart. There Tm is trivalent, with its 4f electrons held in the core, so their levels are left out of the gap. The blank's layer has as many cations as this one. What HSE06 adds to the blank is taken from a blank with eight. No cell was tested for whether bonds still join the silica to the hafnia.", "check_against_measurements": "At this dose the method failed its check. With La, Al and Y, mean shifts from the blank were 0.165 V off, where predicting no shift gives 0.166, though the three came out in the measured order. From the stack with no layer, which wasn't the check's zero, they were 0.05 V off. The measured values were interpolated or scaled from other doses, and the other elements and quantities are unchecked at this one. No measured shift was compared for Tm.", "limits": "There is no silicon channel, gate metal or fixed charge, and the layer was put at the interface by hand. The potentials have no explicit long-range electrostatics. PET-MAD's energies favour large dipoles more than r²SCAN's do, so it probably exaggerates differences between layers. The slab's free faces can set its gap. The melt's height is fixed by an assumed volume for each oxide, which the added thickness mostly repeats.", "note": "This is one small glass. Its step scatters from glass to glass by 0.6 to 1.2 V, depending on the layer, so only the mean of many is a prediction. A state's shares are as our DFT code divides it among the atoms, and another division would give other shares.", "caution": "Some of these results are doubtful; see the notes after them.", "zero_of_the_shifts": "The blank only adds HfO₂ to HfO₂, which should shift nothing, yet its vacuum step lies 0.21 ± 0.05 V from that of the stack with no layer, for an unknown cause. So the zero of these shifts is unsure by about that much, and those from the blank were mostly more negative than the measured ones. This layer's mean shift is negative from the blank and positive from the stack with no layer, so the calculation doesn't show which way it moves a threshold.", "threshold_shift_of_all_cells_V": {"mean": -0.012, "standard_error": 0.068, "cells": 128, "mean_from_the_stack_with_no_layer": 0.201}, "r2SCAN": {"vacuum_step_hafnia_less_silica_eV": -1.617, "slab_gap_eV": 4.144, "highest_filled_state_shares": {"O": 0.96, "Si": 0.0, "Hf": 0.03, "Tm": 0.01}, "lowest_empty_state_shares": {"O": 0.38, "Si": 0.0, "Hf": 0.62, "Tm": 0.0}, "threshold_shift_V": 0.275, "largest_force_left_eV_per_angstrom": 0.142, "dopants": {"Tm": {"effective_coordination_number": 5.83, "oxygen_bond_angstrom": 2.234, "share_of_its_oxygens_on_Si": 0.29, "share_of_its_oxygens_on_Hf": 0.86}}, "Si_O_Si_bridges": 43, "oxygens_on_one_Si": 10, "O_O_bonds": 0}, "structure_from_the_learned_potentials": {"cell_angstrom": [10.5, 10.5, 28.0], "elements": "O O O O O Si Si O Si Si Si O Si Si O O O Si O Si Si O O Si Si Si O O O O O Si O O O O O O O O Si O O O Si O O O O O O O O Si O O O Si Si O Si Si Si O Si O Si O O O O O Hf O O O Hf O Hf O O O O O O O Hf O O O Hf Hf O O O O Hf O O O O O O Hf Hf O Hf O Hf O O Hf O O Hf Hf O O Hf O Hf O Hf O Hf O Hf O O Hf O Hf O O Hf O O O O O O O Hf Hf O O O Tm O O Tm Tm O Tm", "tags": "1010110000001111001011010011000100110011101000010101110010110100101101102112222212121122122122212121111111122221112221122112111222121212212112111111111111", "positions_angstrom": [[0.647, 8.718, 11.686], [6.463, 9.793, 5.404], [8.666, 6.173, 12.376], [7.145, 3.904, 5.785], [2.802, 4.205, 13.52], [9.287, 0.832, 9.132], [5.062, 9.721, 6.242], [4.737, 3.018, 6.328], [2.286, 0.317, 6.322], [1.471, 7.931, 7.591], [6.609, 5.971, 8.677], [3.157, 4.156, 8.058], [2.037, 5.211, 12.391], [9.406, 4.71, 12.088], [1.139, 8.124, 9.184], [0.455, 4.789, 12.508], [5.326, 6.929, 8.303], [5.747, 4.28, 6.52], [2.39, 6.655, 13.004], [3.699, 2.698, 7.518], [0.003, 8.625, 10.224], [5.106, 2.935, 11.091], [3.79, 0.089, 5.686], [2.988, 4.616, 15.104], [8.681, 3.822, 6.353], [6.807, 9.943, 8.672], [9.897, 10.076, 9.902], [4.996, 9.386, 12.269], [4.597, 8.189, 6.132], [6.177, 4.528, 8.071], [0.676, 4.201, 8.697], [4.004, 2.105, 10.292], [8.748, 3.639, 7.973], [8.982, 10.395, 5.465], [9.087, 5.472, 14.827], [6.938, 6.199, 10.266], [1.889, 9.407, 7.034], [8.011, 6.479, 7.957], [9.738, 2.183, 9.893], [7.656, 0.791, 9.063], [2.166, 4.145, 9.422], [4.516, 2.015, 8.737], [4.594, 1.235, 13.492], [9.978, 0.842, 7.681], [9.97, 1.032, 6.065], [5.452, 10.163, 7.781], [8.366, 7.775, 5.642], [2.485, 2.73, 10.143], [2.732, 6.909, 7.339], [10.265, 0.108, 13.362], [0.962, 0.732, 5.458], [2.476, 9.972, 13.11], [3.687, 0.692, 11.044], [0.885, 9.485, 13.086], [9.45, 2.54, 5.706], [2.49, 1.681, 7.195], [9.219, 7.622, 10.252], [7.912, 9.303, 5.983], [6.495, 9.522, 11.665], [6.466, 9.2, 10.045], [9.066, 6.73, 6.697], [8.007, 7.059, 11.154], [4.341, 6.862, 6.993], [4.889, 5.607, 6.088], [3.914, 0.087, 12.539], [9.337, 5.275, 6.015], [9.74, 3.667, 9.245], [7.173, 0.405, 12.059], [0.046, 7.358, 7.027], [2.341, 5.148, 10.743], [9.259, 4.608, 10.466], [7.828, 9.237, 7.617], [9.616, 9.284, 21.056], [6.717, 1.479, 18.346], [4.321, 5.595, 18.496], [0.229, 0.534, 20.776], [6.948, 7.534, 22.147], [5.796, 2.284, 22.586], [4.357, 2.282, 21.066], [2.988, 9.275, 22.528], [9.545, 4.192, 17.06], [0.544, 5.784, 22.592], [9.192, 7.495, 16.63], [5.797, 5.787, 22.586], [6.939, 5.995, 18.206], [9.29, 2.279, 18.808], [6.948, 4.035, 22.152], [2.987, 5.779, 22.54], [1.78, 5.878, 18.574], [0.23, 4.032, 20.779], [9.614, 2.284, 21.059], [3.216, 7.386, 18.339], [2.951, 0.532, 20.581], [5.477, 4.032, 20.77], [2.988, 2.274, 22.545], [4.316, 8.81, 14.757], [9.615, 5.784, 21.055], [2.081, 7.655, 16.675], [0.545, 2.281, 22.596], [7.714, 9.314, 14.971], [9.73, 2.416, 15.082], [9.432, 0.505, 16.744], [9.376, 5.877, 18.917], [2.71, 7.729, 14.697], [8.116, 3.742, 14.918], [6.89, 3.974, 16.707], [5.836, 8.94, 15.954], [5.478, 7.53, 20.761], [4.359, 5.78, 21.066], [2.954, 7.52, 20.58], [8.235, 2.288, 22.524], [8.19, 7.631, 18.413], [4.022, 3.761, 16.122], [1.602, 4.719, 15.908], [1.696, 7.529, 22.165], [1.695, 4.029, 22.172], [8.204, 4.034, 20.567], [0.764, 8.425, 14.323], [8.903, 0.504, 14.75], [8.204, 0.538, 20.567], [6.945, 0.535, 22.149], [7.014, 9.266, 17.851], [8.319, 0.369, 18.448], [8.236, 9.285, 22.517], [10.398, 2.368, 17.015], [3.842, 6.02, 15.247], [4.959, 0.583, 18.442], [2.952, 4.022, 20.588], [0.546, 9.282, 22.593], [4.361, 9.28, 21.058], [9.394, 9.199, 18.993], [1.697, 0.53, 22.167], [5.05, 0.32, 16.474], [0.232, 7.535, 20.771], [8.094, 4.293, 18.419], [5.797, 9.284, 22.579], [8.236, 5.788, 22.519], [6.224, 3.788, 14.15], [8.206, 7.532, 20.564], [4.116, 9.274, 18.96], [4.208, 2.306, 18.938], [5.475, 0.534, 20.764], [8.46, 7.308, 14.761], [5.466, 5.624, 16.701], [1.668, 2.334, 17.616], [4.895, 7.581, 17.124], [7.302, 1.643, 14.667], [6.559, 2.416, 12.429], [8.513, 3.557, 12.787], [6.675, 6.909, 15.451], [2.819, 3.916, 18.353], [5.261, 2.159, 15.264], [7.354, 8.188, 12.16], [0.39, 6.065, 17.038]]}, "structure_after_r2SCAN": {"cell_angstrom": [10.5, 10.5, 28.0], "elements": "O O O O O Si Si O Si Si Si O Si Si O O O Si O Si Si O O Si Si Si O O O O O Si O O O O O O O O Si O O O Si O O O O O O O O Si O O O Si Si O Si Si Si O Si O Si O O O O O Hf O O O Hf O Hf O O O O O O O Hf O O O Hf Hf O O O O Hf O O O O O O Hf Hf O Hf O Hf O O Hf O O Hf Hf O O Hf O Hf O Hf O Hf O Hf O O Hf O Hf O O Hf O O O O O O O Hf Hf O O O Tm O O Tm Tm O Tm", "tags": "1010110000001111001011010011000100110011101000010101110010110100101101102112222212121122122122212121111111122221112221122112111222121212212112111111111111", "positions_angstrom": [[0.84, 8.529, 11.629], [6.463, 9.793, 5.404], [8.665, 5.993, 12.354], [7.145, 3.904, 5.785], [2.645, 3.61, 13.227], [9.329, 0.781, 9.152], [5.062, 9.721, 6.242], [4.737, 3.018, 6.328], [2.286, 0.317, 6.322], [1.471, 7.931, 7.591], [6.609, 5.971, 8.677], [3.157, 4.156, 8.058], [1.853, 4.734, 12.286], [9.254, 4.446, 12.012], [1.173, 8.091, 9.167], [0.3, 4.234, 12.327], [5.326, 6.929, 8.303], [5.747, 4.28, 6.52], [1.986, 6.122, 13.049], [3.699, 2.698, 7.518], [0.065, 8.555, 10.236], [4.962, 3.051, 11.101], [3.79, 0.089, 5.686], [2.808, 3.877, 14.837], [8.681, 3.822, 6.353], [6.807, 9.943, 8.672], [9.929, 10.006, 9.922], [5.041, 9.347, 12.239], [4.597, 8.189, 6.132], [6.177, 4.528, 8.071], [0.676, 4.201, 8.697], [3.983, 2.109, 10.268], [8.748, 3.639, 7.973], [8.982, 10.395, 5.465], [9.188, 5.051, 14.649], [6.933, 6.149, 10.259], [1.889, 9.407, 7.034], [8.011, 6.479, 7.957], [9.809, 2.144, 9.878], [7.692, 0.765, 9.096], [2.148, 4.059, 9.379], [4.516, 2.015, 8.737], [4.642, 1.116, 13.535], [9.978, 0.842, 7.681], [9.97, 1.032, 6.065], [5.452, 10.163, 7.781], [8.366, 7.775, 5.642], [2.429, 2.609, 10.058], [2.732, 6.909, 7.339], [10.202, -0.243, 13.145], [0.962, 0.732, 5.458], [2.463, 10.146, 12.936], [3.887, 0.675, 10.993], [1.032, 9.367, 13.0], [9.45, 2.54, 5.706], [2.49, 1.681, 7.195], [9.291, 7.529, 10.28], [7.912, 9.303, 5.983], [6.547, 9.396, 11.686], [6.509, 9.206, 10.06], [9.066, 6.73, 6.697], [8.061, 6.932, 11.114], [4.341, 6.862, 6.993], [4.889, 5.607, 6.088], [3.96, 0.057, 12.497], [9.337, 5.275, 6.015], [9.745, 3.623, 9.22], [7.331, 0.183, 12.283], [0.046, 7.358, 7.027], [2.28, 5.0, 10.712], [9.109, 4.531, 10.395], [7.828, 9.237, 7.617], [9.455, 8.496, 20.688], [6.486, 0.67, 17.722], [4.197, 4.837, 18.174], [0.068, -0.254, 20.408], [6.786, 6.746, 21.779], [5.635, 1.496, 22.218], [4.195, 1.494, 20.699], [2.827, 8.487, 22.161], [9.285, 3.451, 16.689], [0.383, 4.996, 22.224], [9.082, 6.944, 16.357], [5.635, 4.999, 22.218], [6.815, 5.317, 17.736], [9.104, 1.528, 18.444], [6.787, 3.246, 21.784], [2.826, 4.991, 22.172], [1.611, 5.053, 18.247], [0.068, 3.244, 20.412], [9.452, 1.496, 20.691], [3.064, 6.539, 18.027], [2.79, -0.256, 20.213], [5.315, 3.244, 20.402], [2.826, 1.486, 22.177], [4.23, 8.12, 14.296], [9.454, 4.996, 20.687], [1.812, 6.908, 16.479], [0.383, 1.493, 22.228], [7.536, 8.819, 14.697], [9.609, 1.871, 14.694], [9.152, -0.114, 16.283], [9.223, 5.143, 18.561], [2.61, 7.13, 14.623], [8.161, 3.332, 14.84], [6.662, 3.147, 16.618], [5.643, 8.249, 15.605], [5.316, 6.742, 20.393], [4.198, 4.992, 20.698], [2.793, 6.732, 20.212], [8.074, 1.5, 22.156], [8.011, 6.936, 18.064], [3.829, 3.03, 15.856], [1.426, 3.92, 15.652], [1.535, 6.741, 21.798], [1.533, 3.241, 21.804], [8.043, 3.246, 20.199], [1.072, 8.373, 14.261], [8.571, 0.064, 14.175], [8.043, -0.25, 20.199], [6.784, -0.253, 21.782], [6.782, 8.52, 17.558], [8.152, -0.355, 18.018], [8.074, 8.497, 22.149], [10.225, 1.614, 16.625], [3.642, 5.28, 14.991], [4.749, -0.281, 18.14], [2.79, 3.234, 20.22], [0.384, 8.494, 22.225], [4.2, 8.492, 20.69], [9.22, 8.502, 18.632], [1.535, -0.258, 21.8], [4.712, -0.481, 16.178], [0.071, 6.747, 20.404], [7.903, 3.598, 18.137], [5.635, 8.496, 22.212], [8.075, 5.0, 22.151], [6.105, 3.742, 14.342], [8.045, 6.744, 20.196], [3.949, 8.429, 18.626], [4.066, 1.499, 18.552], [5.313, -0.254, 20.397], [8.346, 6.846, 14.493], [5.384, 4.894, 16.164], [1.47, 1.544, 17.288], [4.648, 6.852, 16.663], [7.167, 1.44, 14.525], [6.221, 2.383, 12.586], [8.259, 3.366, 12.676], [6.596, 6.336, 15.109], [2.67, 3.154, 17.958], [5.385, 1.551, 15.628], [7.372, 8.025, 12.113], [0.184, 5.348, 16.71]]}, "notes_on_the_results": {"known_limit": "Where our DFT code holds a lanthanide's 4f shell in the core, it uses pslibrary's PAW files with an added f projector. That projector was set by agreement with VASP, so a repeat in VASP isn't wholly independent. "}, "run_times": ["melt and quench of 2 cells with the learned potential PET-MAD, 64 runs (154 atoms): 1,906 to 5,126 s each on 4 vCPUs (AMD EPYC, Intel Xeon).", "r²SCAN relaxation in our DFT code, 128 runs (154 atoms): 114 to 823 s each on 16 vCPUs (AMD EPYC, Intel Xeon).", "HSE06 single point in our DFT code, 4 runs (154 atoms): 477 to 564 s each on 16 vCPUs (AMD EPYC)."]}